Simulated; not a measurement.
{"what": "Modifying a surface, as before an etch: H replaced by Br, on Ge(111), with one H on each top Ge atom", "coverage": "9 exchanges in the cell, which is 7.2 per nm², or 1 for each (1×1) cell of the unreconstructed face", "series": "The coverage changes, through 1, 3, 6 and 9 in the cell.", "method": "Plane-wave PAW DFT in our DFT code, with a smooth cutoff centred on 570 eV, a Γ-centred 3×3 mesh, a dipole correction, and Gaussian smearing of 0.02 eV, extrapolated to zero. Slabs and gases were relaxed in r²SCAN+rVV10. RPBE, rev-vdW-DF2 and HSE06 are single points on the r²SCAN+rVV10 structures and lattice, and of those only rev-vdW-DF2 has dispersion. The cell keeps the untreated lattice, so a modified layer can be strained. Energies have no zero-point, thermal or spin–orbit terms, and none is a barrier. Each slab's energy had a search for lower electronic states, spin-polarised ones included (a lighter one in HSE06). Each gas is the lowest of a few shapes, in each functional's own lowest spin, which needn't be the measured ground state.", "starting_surface": "Ge₅₄H₁₈, over 124.7 Å². The slab was cut from the bulk crystal, with 3 bilayers and an H-capped back. The lowest bilayer and its H are held.", "search": "Basin hopping with short anneals, on the learned potentials PET-MAD-XS and PET-MAD-S (1.6), which have no spin, tried 18,639 structures, with the added atoms on the surface, in its bonds and beneath it. The lowest structures on like materials, at a lower coverage (repeated at other sites) and with other added elements were also tried here, first on a learned potential. The surface's own atoms could move, but none was added or lost beyond the exchange, which fixes only the net composition. A structure didn't count if a molecule had come off (but for a hydride that hydrogen bonds hold), if two like added atoms had bonded, if one lay among the held atoms, or if it stood over 6 Å above the starting top. DFT calculated 5 of them and relaxed 2, with PET-MAD-S choosing the optimiser's steps. The lowest in this cell needn't be the real surface's form, nor one that it can reach.", "known_errors": "This kind's check against measurements passed for structures, and missed for energies and levels. In r²SCAN+rVV10, 25 bond lengths of adatoms on metals, Si and Ge were off by a mean 1.3% (0.03 Å), and the commonest site was right in all 30 layers, though for I on Ni(100) the lowest structure was a rebuilt one, and not the measured overlayer. It overbound H, O, Cl and I on metals by a mean 12% of the bond to the free atom (0.41 eV in 14 cases, against a mark of 8%), and by 28% in the four with a halogen. On those 14, rev-vdW-DF2 erred by 12% and RPBE by 5%. They take the lowest calculated coverage, which can be below the measured one. In r²SCAN+rVV10, eight changes of a work function, ionisation energy or electron affinity were off by a mean 38% (0.51 eV, against a mark of 25%), and 11 of 12 measured signs were right. The largest error was 87% (2.6 eV), for O on diamond, where the search found a rebuilt layer that the real surface needn't have. No binding energy was checked on a semiconductor. Against nine measured enthalpies of reactions among main-group gases, the bare electronic energies were off by a mean 2% (0.16 eV) in r²SCAN+rVV10, 8% in RPBE, 5% in rev-vdW-DF2 and 2% in HSE06. Against four of tungsten's fluorides, which also lack spin–orbit coupling, r²SCAN+rVV10 overbound by a mean 7% (0.9 eV). Removal energies haven't been checked against measurements, and aren't etch rates. They can jump by several eV between coverages, with how well the hole heals. Of about 1,600 whose remaining atoms another calculation also reached, a fifth were over 10% lower with the rest in its lowest known form. RPBE's removal energies can be far below the others'. In one test each on Si, TiN and HfO₂, relaxing the slabs in RPBE at its own volume raised them by 1, 5 and 19% (up to 0.65 eV), which closed under a fifth of that difference. A second search, twice as hard and from another seed, ended over 0.05 eV a cell above or below the first in 3 of 78 plain overlayers, and in 33 of 76 rebuilt layers. Those 33 differed by a median 3% of the mean reaction energy (0.04 eV), and four by over 10%. On the same structures and one k-point, VASP differed from our DFT code by a mean 0.7% in both 173 reaction energies (0.01 eV) and 100 removal energies (0.03 eV).", "lowest_structure_in_r²SCAN+rVV10": "The added atoms lie on the surface, and break none of its back bonds.", "reaction_energies_eV (negative is downhill)": [{"reaction": "H(surface) + HBr(g) → Br(surface) + H₂(g)", "mean_from_the_starting_surface": {"r²SCAN+rVV10": -0.8, "RPBE": -0.49, "rev-vdW-DF2": -0.81, "HSE06": -0.54}, "methods_on_its_sign": "they agree", "mean_from_6_to_9_in_the_cell": {"r²SCAN+rVV10": -0.7, "RPBE": -0.28, "rev-vdW-DF2": -0.69, "HSE06": -0.39}}, {"reaction": "H(surface) + 1/2 Br₂(g) → Br(surface) + 1/2 H₂(g)", "mean_from_the_starting_surface": {"r²SCAN+rVV10": -1.33, "RPBE": -0.96, "rev-vdW-DF2": -1.25, "HSE06": -1.08}, "methods_on_its_sign": "they agree"}], "taking_off_an_atom": {"about": "The energy to take one atom of the surface into the gas, alone or with ligands from within 5 Å. PET-MAD-S ranked up to 12 unlike atoms that have enough within that reach, mostly with only their own and the nearest others, and DFT relaxed what the easiest of those left behind. That had no further search, so each value is an upper bound on its reaction's energy in this cell. A lone atom was taken from a modified site. Bonds and moves are net changes, since a like atom can drop into the hole. Only these products were tried.", "from_this_surface": [{"leaves_as": "GeBr(g)", "its_unpaired_electrons_in_r²SCAN+rVV10": 1, "energy_eV": {"r²SCAN+rVV10": 4.72, "RPBE": 2.56, "rev-vdW-DF2": 3.51, "HSE06": 4.44}, "methods_on_the_sign": "they agree", "bonds_cut": {"Ge–Ge": 3}, "its_ligands": "It had 1 of its 1 ligand already.", "atoms_tried": 2, "largest_move_of_the_rest_Å": 0.38, "doubts": ["Some of these results are doubtful; see the notes after them."], "notes_on_the_results": {"doubts": ["It has little or no gap in r²SCAN+rVV10, and the mesh was chosen for a slab with one."]}}, {"leaves_as": "GeBr₂(g)", "its_unpaired_electrons_in_r²SCAN+rVV10": 0, "energy_eV": {"r²SCAN+rVV10": 3.94, "RPBE": 1.39, "rev-vdW-DF2": 2.63, "HSE06": 3.34}, "methods_on_the_sign": "they agree", "bonds_cut": {"Ge–Ge": 3, "Ge–Br": 1}, "its_ligands": "It had 1 of its 2 ligands, and took 1 from other atoms.", "atoms_tried": 2, "largest_move_of_the_rest_Å": 0.54, "doubts": ["Some of these results are doubtful; see the notes after them."], "notes_on_the_results": {"doubts": ["It has little or no gap in r²SCAN+rVV10, and the mesh was chosen for a slab with one."]}}, {"leaves_as": "GeBr₄(g)", "its_unpaired_electrons_in_r²SCAN+rVV10": 0, "energy_eV": {"r²SCAN+rVV10": 5.37, "RPBE": 2.24, "rev-vdW-DF2": 3.98, "HSE06": 4.48}, "methods_on_the_sign": "they agree", "bonds_cut": {"Ge–Ge": 3, "Ge–Br": 3}, "its_ligands": "It had 1 of its 4 ligands, and took 3 from other atoms.", "atoms_tried": 1, "largest_move_of_the_rest_Å": 0.65, "doubts": ["Some of these results are doubtful; see the notes after them."], "notes_on_the_results": {"doubts": ["It has little or no gap in r²SCAN+rVV10, and the mesh was chosen for a slab with one."]}}], "from_the_starting_surface": [{"leaves_as": "GeH(g)", "its_unpaired_electrons_in_r²SCAN+rVV10": 1, "energy_eV": {"r²SCAN+rVV10": 5.63, "RPBE": 4.2, "rev-vdW-DF2": 4.74, "HSE06": 5.51}, "methods_on_the_sign": "they agree", "bonds_cut": {"Ge–Ge": 3}, "its_ligands": "It had 1 of its 1 ligand already.", "atoms_tried": 2, "largest_move_of_the_rest_Å": 0.19, "doubts": ["Some of these results are doubtful; see the notes after them."], "notes_on_the_results": {"doubts": ["It has little or no gap in r²SCAN+rVV10, and the mesh was chosen for a slab with one."]}}]}, "the_modified_layer": {"about": "All in r²SCAN+rVV10, as means over each group. For the surface's own atoms, two numbers are the values before and after the modification. Bonds are judged by distance. A back bond joins two of the starting surface's atoms, other than H and terminal groups, and counts as broken once it's 25% longer or another atom has gone into it. ICOHP (more negative for a stronger covalent bond, and not a bond energy) and the bond order ICOBI come from our DFT code's own, still provisional projection, and compare only between bonds of the same elements. Bader's charges are left out where their basins are in doubt. Löwdin's depend on the projection, and show only trends.", "added_atoms": [{"atoms": "9 Br, bonded to 1 Ge", "height_over_those_Å": 2.31, "Bader_charge_e": -0.41, "Löwdin_charge_e": -0.14, "Br–Ge": {"length_Å": 2.307, "ICOHP_eV": -5.86, "ICOBI": 0.94}}], "lowest_and_highest_added_atom_over_the_starting_top_Å": [0.76, 0.76], "mean_distance_to_the_nearest_like_added_atom_Å": {"Br": 4.0}, "the_surface's_atoms": [{"atoms": "9 Ge, bonded to 1 Br of the added atoms", "rise_Å": 0.0, "Bader_charge_e": [0.31, 0.42], "change_of_Löwdin_charge_e": 0.16, "back_bonds_an_atom": {"before": 3.0, "kept": 3.0}, "kept_back_bonds": {"to": "Ge", "length_Å": [2.438, 2.437], "ICOHP_eV": [-5.29, -5.26], "ICOBI": [0.904, 0.864]}}], "broken_back_bonds_in_the_cell": 0}, "levels_eV": {"about": "The edges are the highest filled and lowest empty levels on the mesh, from the vacuum over the top face. The whole slab's are often states of its untreated back, so the upper half's take only levels with a third or more of their weight above about the starting slab's middle, and can jump by 1 eV or more as a level crosses that share. They are a thin slab's, which may be surface states, and aren't the bulk's ionisation energy or electron affinity.", "edges": {"r²SCAN+rVV10": {"before": {"whole_slab": [-4.54, -3.73], "upper_half": [-4.54, -3.73]}, "after": {"whole_slab": [-5.69, -5.02], "upper_half": [-5.69, -5.02]}}, "HSE06": {"before": {"whole_slab": [-4.7, -3.52], "upper_half": [-4.7, -3.52]}, "after": {"whole_slab": [-5.92, -4.86], "upper_half": [-5.92, -4.86]}}}, "rise_of_the_vacuum_level_over_the_held_atoms'_potential": {"r²SCAN+rVV10": 1.28, "RPBE": 1.15, "rev-vdW-DF2": 1.16, "HSE06": 1.33}}, "other_structures": {"others_that_r²SCAN+rVV10_relaxed_to_within_0.01_to_0.2_eV_a_cell": 0, "some_with_other_sites_or_bonds (which needn't be the next lowest)": [{"r²SCAN+rVV10_energy_above_this_one_eV_a_cell": 0.46, "added_atoms": "9 Br bonded to 1 Ge. Broken bonds of the surface's own: 9. New ones: 9."}]}, "structure": {"about": "Relaxed in r²SCAN+rVV10, in Cartesian Å, and without its 45 deepest atoms.", "cell": [[12.0, 0.0, 0.0], [-6.0, 10.392, 0.0], [0.0, 0.0, 30.0]], "added": ["Br 4.00 6.93 13.14", "Br -4.00 6.93 13.14", "Br 4.00 0.00 13.14", "Br 6.00 3.47 13.14", "Br 0.00 6.93 13.14", "Br 10.00 3.47 13.14", "Br 8.00 0.00 13.14", "Br 2.00 3.47 13.14", "Br 0.00 0.00 13.14"], "others": ["Ge 4.00 6.93 10.83", "Ge 6.00 3.46 10.83", "Ge 8.00 6.93 10.83", "Ge 10.00 3.46 10.83", "Ge 4.00 0.00 10.83", "Ge 0.00 6.93 10.83", "Ge 8.00 0.00 10.83", "Ge 12.00 0.00 10.83", "Ge 2.00 3.46 10.83", "Ge 2.00 8.08 10.05", "Ge 6.00 8.08 10.05", "Ge -2.00 8.08 10.05", "Ge 6.00 1.16 10.05", "Ge 10.00 1.16 10.05", "Ge 8.00 4.62 10.05", "Ge 0.00 4.62 10.05", "Ge 4.00 4.62 10.05", "Ge 2.00 1.16 10.05"]}, "run_times": ["r²SCAN+rVV10 relaxation of the starting surface in our DFT code, with other functionals' single points (72 atoms): 608 s on 16 vCPUs (AMD EPYC).", "r²SCAN+rVV10 relaxations of a gas in our DFT code, with other functionals' single points, 7 runs (2 to 5 atoms): 29 to 864 s each on 8 vCPUs (AMD EPYC, Intel Xeon).", "relaxations with the treatment undone, on the learned potential PET-MAD-S (1.6): 41 s on 16 vCPUs (AMD EPYC 9755).", "r²SCAN+rVV10 relaxations of the surfaces that products leave behind, in our DFT code, with other functionals' single points, 2 runs (70 atoms): 3,005 to 15,618 s each on 16 vCPUs (AMD EPYC, Intel Xeon Platinum 8488C).", "HSE06 single points in our DFT code, from r²SCAN+rVV10's states (70 atoms): 98 s on one H200.", "a look for atoms to remove, on the learned potential PET-MAD-S (1.6), 2 runs: 20 to 22 s each on 16 vCPUs (AMD EPYC 9755, Intel Xeon).", "basin hopping on the learned potentials PET-MAD-XS and PET-MAD-S (1.6), 2 runs (72 atoms): 1,165 to 1,297 s each on 16 vCPUs (AMD EPYC).", "r²SCAN+rVV10 relaxations of a coverage's candidates in our DFT code, with other functionals' single points (72 atoms): 2,413 s on 16 vCPUs (Intel Xeon 6975P-C).", "relaxations with a learned potential, and not DFT, 2 runs (72 atoms): 1 s each on one shared H100.", "HSE06 single points in our DFT code, from r²SCAN+rVV10's states (70 atoms): 219 s on one H100."]}